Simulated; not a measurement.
{"formula": "Am(IO3)3", "space_group": "P2_1/c", "property": "Bader charges", "method": {"name": "r²SCAN, with Bader's analysis of the density", "program": "our DFT code", "known_error": "In our tests on over 100 crystals, our DFT code's and VASP's mean charges of an element differed by 0.01 e in the median, and by about 0.3 e at most, in perchlorates, where our DFT code's match a calculation with all the electrons."}, "notes": ["Sites are numbered by element in the order of the structure's list, and are given only where an element's atoms differ by 0.05 e or more.", "A Bader charge is not an oxidation state: in a salt it's usually smaller, and in an alloy it also counts how the atoms share the space.", "Our own script averages the atoms' charges, and gives any maximum of the density on a bond between two like atoms of a non-metal or metalloid to those atoms.", "The values leave out spin–orbit coupling.", "The remaining notes are on the crystal's structure and ground state.", "Nearly all the compounds of Am from which the hull is built are copies of like elements' compounds, so a missing competing phase is likelier than usual.", "A partly filled 5f shell has several states in r²SCAN, and a calculation can end in one that is up to 0.1 eV per atom above the lowest, with another gap and another ranking of the magnetic orders. In our tests against measurement, r²SCAN bound trivalent americium too weakly, by about 0.8 eV for each Am atom, and tetravalent by 0.4. So it can make americium divalent where it really isn't.", "The ground state's moments on americium are the spins alone, without the orbital moments that spin–orbit coupling brings. In trivalent americium, the usual kind, the orbital moment cancels the spin, so americium may really have no moment.", "r²SCAN puts the filled 5f levels of americium too high and the empty ones too low, so the real gap may be much wider than r²SCAN's, as it was by 1.5 to 2 eV in our tests of three dioxides.", "The ground state's band edges weren't searched for again with spin–orbit coupling, so its gap with that may be too wide. The ground state's two gaps alone don't show whether spin–orbit coupling has inverted the bands.", "With spin–orbit coupling a gap in r²SCAN is usually too narrow, unless the bands are inverted, so it needn't be nearer the real one than the gap without.", "r²SCAN can choose the wrong magnetic order, or give one to a crystal that really has none."], "caution": "The crystal's structure or ground state is in some doubt; see the notes after the results.", "values": {"mean_charges_e": {"Am": 2.29, "I": 2.69, "O": -1.15}, "charges_of_unlike_sites_e": {"I1": 2.67, "I2": 2.69, "I3": 2.72}, "mean_basin_volumes_Å3": {"Am": 17.1, "I": 17.8, "O": 15.4}}, "structure": {"cell": {"a": 7.242, "b": 8.634, "c": 13.559, "beta": 99.94}, "sites": [["Am", "4e", 0.1758, 0.2421, 0.1444], ["I", "4e", 0.1727, 0.7077, 0.1129], ["I", "4e", 0.2696, 0.0184, 0.8902], ["I", "4e", 0.3268, 0.5422, 0.8597], ["O", "4e", 0.0228, 0.523, 0.3855], ["O", "4e", 0.0282, 0.1725, 0.4838], ["O", "4e", 0.148, 0.6898, 0.8257], ["O", "4e", 0.1613, 0.5307, 0.1838], ["O", "4e", 0.2409, 0.2051, 0.8269], ["O", "4e", 0.3207, 0.0729, 0.0206], ["O", "4e", 0.3381, 0.029, 0.2348], ["O", "4e", 0.3611, 0.6623, 0.046], ["O", "4e", 0.4748, 0.1694, 0.6325]], "relaxed_in": "r²SCAN", "starting_structure": "a measured one from the Crystallography Open Database"}, "ground_state": {"method": "r²SCAN", "program": "our DFT code", "energy_above_hull_meV_per_atom": 0, "magnetic_order": "ferromagnetic", "kind_of_order_is_decided_in_this_method": false}, "notes_on_the_results": {"notes": ["The remaining notes are on the crystal's structure and ground state.", "One structure of this formula that might lie lower, AmI₃O₉ (a second form in space group P2_1/c, with 52 atoms in its primitive cell), went uncalculated, so the energy above the hull may be too low.", "The magnetic order is undecided, since the lowest states are too close to rank with confidence."]}, "run_times": {"this_property": ["Our DFT code, r²SCAN single point with Bader charges (52 atoms, 64 k-points, spin-polarised): 4.7 min on 16 vCPUs (AMD EPYC)."]}}